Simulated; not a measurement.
{"series": "Hf(cyclo[C(CH2)CHCHCHCH])*, on the clean faces of conductors", "what_changes": "the face", "about": "These values are gathered from the members' own records, and the series may have further members that aren't given here. A pair of members is compared in the methods that have both. The methods disagree on it if two put it in opposite orders, each by more than any stated margin, and it's otherwise too close to tell if one is within that margin. Signs are counted likewise. A percentage is null where the mean size is within the margin. Agreement between methods doesn't show that they're right.", "quantities": [{"quantity": "the energy of Hf(solid) + 6 CH4(g) → Hf(cyclo[C(CH2)CHCHCHCH])* + 9 H2(g), in eV", "methods_and_checks": ["Plane-wave PAW DFT. rev-vdW-DF2 made the structures and vibrations, from starts that learned potentials proposed, and r²SCAN+rVV10, optB88-vdW and RPBE are single points on those structures. optB88-vdW is close kin to rev-vdW-DF2, so their agreement shows little, and RPBE has no dispersion, so it binds large fragments too weakly. A star marks what is adsorbed. Each fragment is alone in its cell on a clean face, where a film that grows is crowded and rough. Energies are electronic, with no zero-point energy unless they say so. Against 9 binding energies of H, O and small molecules on Ru, Rh and Ir, derived from measurements, the mean absolute error was 0.33 eV (29% of the mean size) in rev-vdW-DF2, 0.49 (43%) in r²SCAN+rVV10, 0.33 (29%) in optB88-vdW and 0.29 (25%) in RPBE. In rev-vdW-DF2, all of them were too strong. RPBE's error is mostly that of NH₃ and two alkanes, which it binds too weakly or not at all. In rev-vdW-DF2, 7 differences between them of over 0.2 eV (0.61 on average) were 25% off, and 100% had the right sign. So rev-vdW-DF2 missed our pass mark (0.2 eV and 25%, with differences under 50% off and 85% right in sign). Trends between faces are barely tested. No measured case had a halogen, a precursor or a large ligand, or was on Mo or a compound. In all 26 whole reactions that were checked against tabulated enthalpies (of metal halides, carbonyls and RuO₄), all four methods put the way from the gaseous precursor to the film too far uphill, by a mean 1.6 to 1.9 eV a molecule (47% to 57% of the mean size). Their spread doesn't show this error, and how it's shared among the steps is unknown."], "members": [{"member": "HfN(100)", "rev-vdW-DF2": 5.68, "r²SCAN+rVV10": 6.21, "optB88-vdW": 5.51, "RPBE": 7.27}, {"member": "HfSi(210)", "rev-vdW-DF2": 5.1, "r²SCAN+rVV10": 5.81, "optB88-vdW": 5.1, "RPBE": 6.69}], "agreement": {"margin": 0.05, "all methods but RPBE": {"on_each_member's_sign": {"agree": 2, "disagree": 0}, "on_each_pair's_order": {"agree": 1, "disagree": 0}}, "all methods": {"on_each_member's_sign": {"agree": 2, "disagree": 0}, "on_each_pair's_order": {"agree": 1, "disagree": 0}}, "r²SCAN+rVV10 against rev-vdW-DF2": {"on_each_member's_sign": {"agree": 2, "disagree": 0}, "on_each_pair's_order": {"agree": 1, "disagree": 0}, "mean_difference": 0.62, "mean_absolute_difference_as_percent_of_the_mean_size": 11.5, "mean_absolute_difference_in_changes_between_members_as_percent_of_their_mean_size": 31.0}, "optB88-vdW against rev-vdW-DF2": {"on_each_member's_sign": {"agree": 2, "disagree": 0}, "on_each_pair's_order": {"agree": 1, "disagree": 0}, "mean_difference": -0.085, "mean_absolute_difference_as_percent_of_the_mean_size": 1.6, "mean_absolute_difference_in_changes_between_members_as_percent_of_their_mean_size": 29.3}, "RPBE against rev-vdW-DF2": {"on_each_member's_sign": {"agree": 2, "disagree": 0}, "on_each_pair's_order": {"agree": 1, "disagree": 0}, "mean_difference": 1.59, "mean_absolute_difference_as_percent_of_the_mean_size": 29.5, "mean_absolute_difference_in_changes_between_members_as_percent_of_their_mean_size": 0.0}}}]}